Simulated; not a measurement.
{"material": "amorphous Al₀.₈La₀.₂O₁.₀₉N₀.₂₇ on GaN", "family": "amorphous insulators on GaN and silicon carbide", "design": {"channel": "GaN", "host": "Al", "guest": "La", "share": 0.2, "nitrogen": 0.2}, "what": "one periodic stack of amorphous Al₀.₈La₀.₂O₁.₀₉N₀.₂₇ and GaN(0001), with two interfaces", "formula": "Al44Ga120La11H18N137O66", "method": "Quenched from the melt with the learned potential PET-MAD, and partly relaxed in r²SCAN with the channel's inner planes held. The barriers use this stack's line-up, HSE06 edges for the channel, and dielectric-dependent PBE0 edges for the vibrating glass. The channel is two mirrored halves, whose backs are capped with hydrogen and face each other across a gap.", "check_against_measurements": {"summary": "Barriers for holes were compared with 18 photoemission values from three groups, mostly of simple oxides on GaN. A change of insulator within one group's values was 0.63 eV off, against 1.03 eV for predicting no change, but among the metal oxides alone it was hardly better than predicting no change. Barriers for electrons failed the same check (1.6 eV off, no better than no change), and oxynitrides, the interface's own dipole and the other properties are unchecked.", "properties": {"barrier for holes": {"bar": "missed, with an error in a change of 0.63 eV, where 0.5 was allowed and predicting no change gives 1.03", "least_change_taken_as_resolved": "0.65 eV"}}, "failed": {"barrier for electrons": "an error in a change of 1.63 eV, against a bar of 0.50 and 1.60 for predicting no change"}}, "known_limit": "Against 12 measured cases on GaN and SiC, ten of this method's conduction edges were within about 0.8 eV, as often high as low. MgO's was about 3 eV too low, and that of an oxide of Al and Ti 1.5 eV too high. So a change in the barrier for electrons between insulators was no better than predicting none.", "caveats": ["By our own rule, a cell is partly crystallised if its cations' strongest Bragg peak is over half a perfect crystal's. Glassy ones have 0.15 to 0.4 of it, and some lie between.", "The hybrid's gaps of these glasses can miss those of real films by about 2 eV either way. Silica's is 9.9 eV against a measured 8.9 (Afanas'ev and Stesmans, 2000), and MgO's barriers on GaN are 2.3 eV for holes and 0.1 for electrons, against a measured 1.2 and 2.8 (Supardan and colleagues, 2019)."], "against_photoemission": "This very pair wasn't compared. In the check's Al₂O₃ on GaN, the insulator's conduction edge over the channel's valence edge is 0.13 eV above the median of 3 series of measurements (whose values span 0.8 eV), and the barrier for holes is within 0.1 eV of the median of 2 series of measurements (whose values span 0.8 eV). Nitrogen moves the valence edge, and this design may miss by another amount.", "quench_ps": 13.8, "partly_crystallised": false, "strongest_bragg_peak_of_the_cations": 0.197, "barriers_ev": {"electrons": 2.466, "holes": -0.323}, "r2scan_gap_at_one_k_point_ev": 0.76, "largest_force_left_ev_angstrom": 0.066, "structure_from_learned_potential": {"lattice_angstrom": [[9.567, 5.524, 0.0], [-9.567, 5.524, 0.0], [0.0, 0.0, 48.229]], "sites_fractional": [["Ga", 0.0061, 0.4982, 0.5803], ["Ga", 0.1688, 0.8331, 0.5795], ["Ga", 0.9996, 0.9996, 0.5812], ["Ga", 0.1743, 0.3335, 0.5833], ["Ga", 0.3376, 0.6689, 0.5799], ["Ga", 0.3215, 0.1503, 0.5868], ["Ga", 0.5004, 0.5027, 0.5797], ["Ga", 0.6699, 0.8377, 0.5814], ["Ga", 0.5018, 0.9982, 0.5796], ["Ga", 0.6661, 0.3332, 0.5749], ["Ga", 0.8378, 0.668, 0.5831], ["Ga", 0.8427, 0.1707, 0.5814], ["N", 0.1677, 0.6664, 0.5672], ["N", 0.3355, 1.0, 0.568], ["N", 0.1675, 0.165, 0.5689], ["N", 0.3342, 0.4996, 0.5671], ["N", 0.5044, 0.8336, 0.5666], ["N", 0.4941, 0.327, 0.571], ["N", 0.6721, 0.6684, 0.5684], ["N", 0.8354, 0.0024, 0.5679], ["N", 0.6731, 0.1693, 0.5686], ["N", 0.8367, 0.5004, 0.5694], ["N", 1.0, 0.8323, 0.5684], ["N", 0.007, 0.334, 0.568], ["Ga", 0.1674, 0.667, 0.5271], ["Ga", 0.3334, 0.0009, 0.5278], ["Ga", 0.167, 0.1669, 0.5285], ["Ga", 0.3322, 0.4995, 0.5273], ["Ga", 0.5006, 0.8327, 0.527], ["Ga", 0.4963, 0.3316, 0.5279], ["Ga", 0.6678, 0.6677, 0.5279], ["Ga", 0.8336, 1.0, 0.5276], ["Ga", 0.6679, 0.1653, 0.527], ["Ga", 0.8357, 0.5024, 0.5273], ["Ga", 0.9997, 0.8335, 0.5277], ["Ga", 0.0017, 0.3331, 0.5277], ["N", 0.0, 0.5, 0.5146], ["N", 0.1667, 0.8333, 0.5146], ["N", 0.0, 0.0, 0.5146], ["N", 0.1667, 0.3333, 0.5146], ["N", 0.3333, 0.6667, 0.5146], ["N", 0.3333, 0.1667, 0.5146], ["N", 0.5, 0.5, 0.5146], ["N", 0.6667, 0.8333, 0.5146], ["N", 0.5, 0.0, 0.5146], ["N", 0.6667, 0.3333, 0.5146], ["N", 0.8333, 0.6667, 0.5146], ["N", 0.8333, 0.1667, 0.5146], ["Ga", 0.0, 0.5, 0.4741], ["Ga", 0.1667, 0.8333, 0.4741], ["Ga", 0.0, 0.0, 0.4741], ["Ga", 0.1667, 0.3333, 0.4741], ["Ga", 0.3333, 0.6667, 0.4741], ["Ga", 0.3333, 0.1667, 0.4741], ["Ga", 0.5, 0.5, 0.4741], ["Ga", 0.6667, 0.8333, 0.4741], ["Ga", 0.5, 0.0, 0.4741], ["Ga", 0.6667, 0.3333, 0.4741], ["Ga", 0.8333, 0.6667, 0.4741], ["Ga", 0.8333, 0.1667, 0.4741], ["N", 0.1667, 0.6667, 0.4608], ["N", 0.3333, 1.0, 0.4608], ["N", 0.1667, 0.1667, 0.4608], ["N", 0.3333, 0.5, 0.4608], ["N", 0.5, 0.8333, 0.4608], ["N", 0.5, 0.3333, 0.4608], ["N", 0.6667, 0.6667, 0.4608], ["N", 0.8333, 1.0, 0.4608], ["N", 0.6667, 0.1667, 0.4608], ["N", 0.8333, 0.5, 0.4608], ["N", 0.0, 0.8333, 0.4608], ["N", 1.0, 0.3333, 0.4608], ["Ga", 0.1667, 0.6667, 0.4202], ["Ga", 0.3333, 1.0, 0.4202], ["Ga", 0.1667, 0.1667, 0.4202], ["Ga", 0.3333, 0.5, 0.4202], ["Ga", 0.5, 0.8333, 0.4202], ["Ga", 0.5, 0.3333, 0.4202], ["Ga", 0.6667, 0.6667, 0.4202], ["Ga", 0.8333, 1.0, 0.4202], ["Ga", 0.6667, 0.1667, 0.4202], ["Ga", 0.8333, 0.5, 0.4202], ["Ga", 0.0, 0.8333, 0.4202], ["Ga", 1.0, 0.3333, 0.4202], ["N", 0.0, 0.5, 0.4069], ["N", 0.1667, 0.8333, 0.4069], ["N", 0.0, 0.0, 0.4069], ["N", 0.1667, 0.3333, 0.4069], ["N", 0.3333, 0.6667, 0.4069], ["N", 0.3333, 0.1667, 0.4069], ["N", 0.5, 0.5, 0.4069], ["N", 0.6667, 0.8333, 0.4069], ["N", 0.5, 0.0, 0.4069], ["N", 0.6667, 0.3333, 0.4069], ["N", 0.8333, 0.6667, 0.4069], ["N", 0.8333, 0.1667, 0.4069], ["Ga", 0.0, 0.5, 0.3664], ["Ga", 0.1667, 0.8333, 0.3664], ["Ga", 0.0, 0.0, 0.3664], ["Ga", 0.1667, 0.3333, 0.3664], ["Ga", 0.3333, 0.6667, 0.3664], ["Ga", 0.3333, 0.1667, 0.3664], ["Ga", 0.5, 0.5, 0.3664], ["Ga", 0.6667, 0.8333, 0.3664], ["Ga", 0.5, 0.0, 0.3664], ["Ga", 0.6667, 0.3333, 0.3664], ["Ga", 0.8333, 0.6667, 0.3664], ["Ga", 0.8333, 0.1667, 0.3664], ["N", 0.1667, 0.6667, 0.3531], ["N", 0.3333, 1.0, 0.3531], ["N", 0.1667, 0.1667, 0.3531], ["N", 0.3333, 0.5, 0.3531], ["N", 0.5, 0.8333, 0.3531], ["N", 0.5, 0.3333, 0.3531], ["N", 0.6667, 0.6667, 0.3531], ["N", 0.8333, 1.0, 0.3531], ["N", 0.6667, 0.1667, 0.3531], ["N", 0.8333, 0.5, 0.3531], ["N", 0.0, 0.8333, 0.3531], ["N", 1.0, 0.3333, 0.3531], ["H", 0.3333, 1.0, 0.3319], ["H", 0.1667, 0.1667, 0.3319], ["H", 0.3333, 0.5, 0.3319], ["H", 0.5, 0.8333, 0.3319], ["H", 0.6667, 0.6667, 0.3319], ["H", 0.6667, 0.1667, 0.3319], ["H", 0.8333, 0.5, 0.3319], ["H", 0.0, 0.8333, 0.3319], ["H", 1.0, 0.3333, 0.3319], ["Ga", 0.9988, 0.4997, 0.9972], ["Ga", 0.1671, 0.8323, 0.001], ["Ga", 0.0037, 0.9997, 0.0034], ["Ga", 0.1656, 0.336, 0.999], ["Ga", 0.3338, 0.6684, 0.9998], ["Ga", 0.3291, 0.1657, 0.0011], ["Ga", 0.4986, 0.5016, 0.004], ["Ga", 0.6669, 0.835, 0.0003], ["Ga", 0.5012, 0.0128, 0.9964], ["Ga", 0.6659, 0.3366, 0.0005], ["Ga", 0.8337, 0.6696, 0.0033], ["Ga", 0.8356, 0.168, 0.0001], ["N", 0.1653, 0.6642, 0.0123], ["N", 0.3329, 0.0012, 0.0135], ["N", 0.167, 0.1716, 0.0135], ["N", 0.3309, 0.5014, 0.0139], ["N", 0.5, 0.8407, 0.0113], ["N", 0.4966, 0.3316, 0.0141], ["N", 0.6653, 0.6699, 0.0148], ["N", 0.835, 0.0007, 0.0138], ["N", 0.6701, 0.1712, 0.0125], ["N", 0.8344, 0.4998, 0.0133], ["N", 0.0017, 0.8333, 0.0151], ["N", 0.0005, 0.3361, 0.0125], ["Ga", 0.166, 0.6656, 0.0534], ["Ga", 0.334, 1.0, 0.0537], ["Ga", 0.1675, 0.1683, 0.0543], ["Ga", 0.3321, 0.5001, 0.0543], ["Ga", 0.4998, 0.835, 0.0529], ["Ga", 0.4997, 0.3324, 0.0545], ["Ga", 0.6668, 0.6679, 0.0549], ["Ga", 0.8332, 0.0002, 0.0542], ["Ga", 0.6668, 0.1666, 0.0533], ["Ga", 0.8341, 0.4991, 0.0538], ["Ga", 0.0008, 0.8333, 0.055], ["Ga", 0.0002, 0.3341, 0.0533], ["N", 0.0, 0.5, 0.0671], ["N", 0.1667, 0.8333, 0.0671], ["N", 0.0, 0.0, 0.0671], ["N", 0.1667, 0.3333, 0.0671], ["N", 0.3333, 0.6667, 0.0671], ["N", 0.3333, 0.1667, 0.0671], ["N", 0.5, 0.5, 0.0671], ["N", 0.6667, 0.8333, 0.0671], ["N", 0.5, 0.0, 0.0671], ["N", 0.6667, 0.3333, 0.0671], ["N", 0.8333, 0.6667, 0.0671], ["N", 0.8333, 0.1667, 0.0671], ["Ga", 0.0, 0.5, 0.1077], ["Ga", 0.1667, 0.8333, 0.1077], ["Ga", 0.0, 0.0, 0.1077], ["Ga", 0.1667, 0.3333, 0.1077], ["Ga", 0.3333, 0.6667, 0.1077], ["Ga", 0.3333, 0.1667, 0.1077], ["Ga", 0.5, 0.5, 0.1077], ["Ga", 0.6667, 0.8333, 0.1077], ["Ga", 0.5, 0.0, 0.1077], ["Ga", 0.6667, 0.3333, 0.1077], ["Ga", 0.8333, 0.6667, 0.1077], ["Ga", 0.8333, 0.1667, 0.1077], ["N", 0.1667, 0.6667, 0.121], ["N", 0.3333, 1.0, 0.121], ["N", 0.1667, 0.1667, 0.121], ["N", 0.3333, 0.5, 0.121], ["N", 0.5, 0.8333, 0.121], ["N", 0.5, 0.3333, 0.121], ["N", 0.6667, 0.6667, 0.121], ["N", 0.8333, 1.0, 0.121], ["N", 0.6667, 0.1667, 0.121], ["N", 0.8333, 0.5, 0.121], ["N", 0.0, 0.8333, 0.121], ["N", 1.0, 0.3333, 0.121], ["Ga", 0.1667, 0.6667, 0.1616], ["Ga", 0.3333, 1.0, 0.1616], ["Ga", 0.1667, 0.1667, 0.1616], ["Ga", 0.3333, 0.5, 0.1616], ["Ga", 0.5, 0.8333, 0.1616], ["Ga", 0.5, 0.3333, 0.1616], ["Ga", 0.6667, 0.6667, 0.1616], ["Ga", 0.8333, 1.0, 0.1616], ["Ga", 0.6667, 0.1667, 0.1616], ["Ga", 0.8333, 0.5, 0.1616], ["Ga", 0.0, 0.8333, 0.1616], ["Ga", 1.0, 0.3333, 0.1616], ["N", 0.0, 0.5, 0.1748], ["N", 0.1667, 0.8333, 0.1748], ["N", 0.0, 0.0, 0.1748], ["N", 0.1667, 0.3333, 0.1748], ["N", 0.3333, 0.6667, 0.1748], ["N", 0.3333, 0.1667, 0.1748], ["N", 0.5, 0.5, 0.1748], ["N", 0.6667, 0.8333, 0.1748], ["N", 0.5, 0.0, 0.1748], ["N", 0.6667, 0.3333, 0.1748], ["N", 0.8333, 0.6667, 0.1748], ["N", 0.8333, 0.1667, 0.1748], ["Ga", 0.0, 0.5, 0.2154], ["Ga", 0.1667, 0.8333, 0.2154], ["Ga", 0.0, 0.0, 0.2154], ["Ga", 0.1667, 0.3333, 0.2154], ["Ga", 0.3333, 0.6667, 0.2154], ["Ga", 0.3333, 0.1667, 0.2154], ["Ga", 0.5, 0.5, 0.2154], ["Ga", 0.6667, 0.8333, 0.2154], ["Ga", 0.5, 0.0, 0.2154], ["Ga", 0.6667, 0.3333, 0.2154], ["Ga", 0.8333, 0.6667, 0.2154], ["Ga", 0.8333, 0.1667, 0.2154], ["N", 0.1667, 0.6667, 0.2287], ["N", 0.3333, 1.0, 0.2287], ["N", 0.1667, 0.1667, 0.2287], ["N", 0.3333, 0.5, 0.2287], ["N", 0.5, 0.8333, 0.2287], ["N", 0.5, 0.3333, 0.2287], ["N", 0.6667, 0.6667, 0.2287], ["N", 0.8333, 1.0, 0.2287], ["N", 0.6667, 0.1667, 0.2287], ["N", 0.8333, 0.5, 0.2287], ["N", 0.0, 0.8333, 0.2287], ["N", 1.0, 0.3333, 0.2287], ["H", 0.3333, 1.0, 0.2498], ["H", 0.1667, 0.1667, 0.2498], ["H", 0.3333, 0.5, 0.2498], ["H", 0.5, 0.8333, 0.2498], ["H", 0.6667, 0.6667, 0.2498], ["H", 0.6667, 0.1667, 0.2498], ["H", 0.8333, 0.5, 0.2498], ["H", 0.0, 0.8333, 0.2498], ["H", 1.0, 0.3333, 0.2498], ["O", 0.8942, 0.0218, 0.9172], ["N", 0.0538, 0.1743, 0.7208], ["O", 0.0811, 0.5112, 0.7973], ["O", 0.5943, 0.1156, 0.7018], ["Al", 0.7921, 0.5111, 0.8415], ["O", 0.0592, 0.9274, 0.7515], ["Al", 0.8446, 0.0103, 0.6351], ["Al", 0.5107, 0.5144, 0.6824], ["N", 0.5076, 0.0502, 0.9577], ["Al", 0.0091, 0.1951, 0.6852], ["Al", 0.6594, 0.394, 0.9011], ["La", 0.654, 0.907, 0.7016], ["Al", 0.5424, 0.9909, 0.8694], ["O", 0.5177, 0.9907, 0.6165], ["N", 0.1188, 0.9273, 0.9122], ["N", 0.1971, 0.3532, 0.6227], ["N", 0.6431, 0.3857, 0.8641], ["N", 0.077, 0.2543, 0.8331], ["O", 0.7856, 0.3389, 0.903], ["O", 0.1482, 0.6645, 0.6657], ["O", 0.8111, 0.6558, 0.9659], ["O", 0.7874, 0.0137, 0.8202], ["O", 0.1487, 0.8348, 0.9631], ["O", 0.1832, 0.259, 0.7769], ["Al", 0.6553, 0.5238, 0.952], ["O", 0.3647, 0.2434, 0.8205], ["O", 0.8563, 0.7477, 0.7882], ["Al", 0.0675, 0.5435, 0.866], ["O", 0.3709, 0.5383, 0.6681], ["La", 0.2952, 0.2035, 0.7101], ["Al", 0.1448, 0.8037, 0.6868], ["Al", 0.9889, 0.3549, 0.8189], ["O", 0.6528, 0.4964, 0.8183], ["Al", 0.4259, 0.0141, 0.7197], ["O", 0.3149, 0.4155, 0.7293], ["O", 0.6118, 0.8252, 0.8974], ["O", 0.5016, 0.5426, 0.6173], ["O", 0.4292, 0.653, 0.7544], ["O", 0.3965, 0.9077, 0.8927], ["O", 0.2161, 0.6254, 0.8439], ["O", 0.9739, 0.9711, 0.62], ["La", 0.2983, 0.6184, 0.7095], ["Al", 0.1602, 0.987, 0.9487], ["Al", 0.2124, 0.6833, 0.8094], ["La", 0.9931, 0.3258, 0.929], ["O", 0.1325, 0.158, 0.6682], ["Al", 0.7724, 0.9683, 0.8889], ["O", 0.6754, 0.6388, 0.6647], ["O", 0.8524, 0.4669, 0.7543], ["O", 0.1436, 0.8082, 0.6179], ["O", 0.4804, 0.2827, 0.9148], ["Al", 0.0471, 0.0324, 0.8974], ["La", 0.3625, 0.0146, 0.8153], ["Al", 0.3586, 0.3351, 0.9008], ["O", 0.0139, 0.815, 0.664], ["O", 0.5619, 0.1264, 0.8476], ["O", 0.1211, 0.4335, 0.8832], ["N", 0.8968, 0.4061, 0.8456], ["Al", 0.1722, 0.6707, 0.6303], ["Al", 0.9975, 0.5163, 0.6854], ["N", 0.4931, 0.872, 0.6688], ["N", 0.0209, 0.3654, 0.6741], ["O", 0.3494, 0.6559, 0.961], ["O", 0.6315, 0.9531, 0.7772], ["Al", 0.0288, 0.3459, 0.6364], ["Al", 0.46, 0.8149, 0.765], ["Al", 0.215, 0.8662, 0.8882], ["Al", 0.056, 0.8344, 0.8325], ["Al", 0.9805, 0.9227, 0.7839], ["O", 0.888, 0.2627, 0.7875], ["O", 0.0122, 0.9943, 0.964], ["O", 0.2082, 0.9211, 0.8545], ["Al", 0.9755, 0.4307, 0.7672], ["O", 0.4291, 0.8685, 0.7327], ["N", 0.677, 0.8475, 0.6216], ["N", 0.0663, 0.0036, 0.8166], ["O", 0.5009, 0.5119, 0.9648], ["O", 0.835, 0.8562, 0.7185], ["Al", 0.3496, 0.5034, 0.95], ["O", 0.0808, 0.6691, 0.7126], ["O", 0.3829, 0.4949, 0.9149], ["O", 0.0339, 0.4983, 0.6187], ["N", 0.1736, 0.2145, 0.895], ["O", 0.991, 0.4918, 0.9583], ["N", 0.8319, 0.514, 0.6849], ["Al", 0.15, 0.3192, 0.7462], ["Al", 0.4839, 0.1954, 0.9477], ["Al", 0.1665, 0.3183, 0.8667], ["O", 0.5909, 0.7062, 0.8132], ["O", 0.916, 0.9806, 0.8687], ["O", 0.6928, 0.8622, 0.9619], ["Al", 0.1067, 0.9405, 0.6357], ["O", 0.3116, 0.1453, 0.961], ["O", 0.9225, 0.6823, 0.8468], ["Al", 0.6759, 0.6339, 0.795], ["O", 0.9027, 0.0179, 0.769], ["La", 0.4745, 0.0755, 0.6584], ["N", 0.3907, 0.8158, 0.799], ["O", 0.6313, 0.5685, 0.7608], ["Al", 0.6635, 0.6775, 0.6303], ["O", 0.8086, 0.6534, 0.6216], ["O", 0.8505, 0.0508, 0.67], ["O", 0.6269, 0.3535, 0.9624], ["O", 0.5379, 0.4311, 0.7123], ["O", 0.5326, 0.6545, 0.7077], ["O", 0.8884, 0.1803, 0.6195], ["N", 0.2746, 0.104, 0.6245], ["Al", 0.5788, 0.8571, 0.813], ["La", 0.9709, 0.6648, 0.9315], ["Al", 0.5054, 0.8395, 0.6332], ["N", 0.3384, 0.6814, 0.6191], ["Al", 0.8597, 0.9959, 0.9529], ["O", 0.1866, 0.3632, 0.9605], ["Al", 0.8036, 0.0765, 0.7857], ["O", 0.1425, 0.7971, 0.8061], ["O", 0.419, 0.3307, 0.6649], ["O", 0.7174, 0.5509, 0.9182], ["Al", 0.949, 0.0547, 0.8352], ["Al", 0.5042, 0.376, 0.8405], ["O", 0.0887, 0.4368, 0.7421], ["N", 0.2908, 0.9766, 0.6921], ["La", 0.8825, 0.6867, 0.7388], ["O", 0.8676, 0.1544, 0.9624], ["Al", 0.8426, 0.6463, 0.6617], ["Al", 0.2647, 0.2454, 0.644], ["La", 0.4971, 0.8634, 0.937], ["Al", 0.3439, 0.5268, 0.633], ["La", 0.6715, 0.3362, 0.7228], ["Al", 0.9645, 0.0031, 0.7354], ["O", 0.7242, 0.0951, 0.8803], ["O", 0.1074, 0.676, 0.8917], ["O", 0.3841, 0.4102, 0.8634], ["O", 0.529, 0.8608, 0.8477], ["Al", 0.1934, 0.2068, 0.8096], ["La", 0.4209, 0.6514, 0.8701], ["Al", 0.4962, 0.549, 0.7387], ["Al", 0.7344, 0.266, 0.8664], ["O", 0.4383, 0.1519, 0.7399]]}, "structure_after_r2scan": {"lattice_angstrom": [[9.567, 5.524, 0.0], [-9.567, 5.524, 0.0], [0.0, 0.0, 48.229]], "sites_fractional": [["Ga", 0.0053, 0.4968, 0.5807], ["Ga", 0.1677, 0.8321, 0.5805], ["Ga", 0.9989, 0.998, 0.5819], ["Ga", 0.1734, 0.3321, 0.5836], ["Ga", 0.3362, 0.6678, 0.5804], ["Ga", 0.3196, 0.1479, 0.5872], ["Ga", 0.4993, 0.5017, 0.58], ["Ga", 0.6686, 0.836, 0.5819], ["Ga", 0.5007, 0.9972, 0.5801], ["Ga", 0.6658, 0.3325, 0.5756], ["Ga", 0.8363, 0.6667, 0.5835], ["Ga", 0.8418, 0.1691, 0.5818], ["N", 0.1666, 0.6656, 0.5674], ["N", 0.3343, 0.9981, 0.5681], ["N", 0.1661, 0.1635, 0.569], ["N", 0.3334, 0.4989, 0.5672], ["N", 0.5034, 0.8326, 0.5668], ["N", 0.4938, 0.3266, 0.5709], ["N", 0.6712, 0.6671, 0.5684], ["N", 0.8347, 0.0009, 0.5681], ["N", 0.6725, 0.1684, 0.5687], ["N", 0.8364, 0.4998, 0.5694], ["N", 0.9992, 0.8312, 0.5686], ["N", 0.0059, 0.3327, 0.568], ["Ga", 0.1673, 0.6671, 0.5275], ["Ga", 0.3331, 0.0005, 0.5281], ["Ga", 0.1667, 0.1667, 0.5289], ["Ga", 0.3321, 0.4995, 0.5276], ["Ga", 0.5005, 0.8326, 0.5274], ["Ga", 0.4961, 0.3314, 0.5283], ["Ga", 0.6678, 0.6677, 0.5282], ["Ga", 0.8337, 0.9998, 0.528], ["Ga", 0.6679, 0.1653, 0.5274], ["Ga", 0.8357, 0.5023, 0.5277], ["Ga", 0.9997, 0.8334, 0.5282], ["Ga", 0.0017, 0.333, 0.528], ["N", 0.0, 0.5, 0.5146], ["N", 0.1667, 0.8333, 0.5146], ["N", 0.0, 0.0, 0.5146], ["N", 0.1667, 0.3333, 0.5146], ["N", 0.3333, 0.6667, 0.5146], ["N", 0.3333, 0.1667, 0.5146], ["N", 0.5, 0.5, 0.5146], ["N", 0.6667, 0.8333, 0.5146], ["N", 0.5, 0.0, 0.5146], ["N", 0.6667, 0.3333, 0.5146], ["N", 0.8333, 0.6667, 0.5146], ["N", 0.8333, 0.1667, 0.5146], ["Ga", 0.0, 0.5, 0.4741], ["Ga", 0.1667, 0.8333, 0.4741], ["Ga", 0.0, 0.0, 0.4741], ["Ga", 0.1667, 0.3333, 0.4741], ["Ga", 0.3333, 0.6667, 0.4741], ["Ga", 0.3333, 0.1667, 0.4741], ["Ga", 0.5, 0.5, 0.4741], ["Ga", 0.6667, 0.8333, 0.4741], ["Ga", 0.5, 0.0, 0.4741], ["Ga", 0.6667, 0.3333, 0.4741], ["Ga", 0.8333, 0.6667, 0.4741], ["Ga", 0.8333, 0.1667, 0.4741], ["N", 0.1667, 0.6667, 0.4608], ["N", 0.3333, 1.0, 0.4608], ["N", 0.1667, 0.1667, 0.4608], ["N", 0.3333, 0.5, 0.4608], ["N", 0.5, 0.8333, 0.4608], ["N", 0.5, 0.3333, 0.4608], ["N", 0.6667, 0.6667, 0.4608], ["N", 0.8333, 1.0, 0.4608], ["N", 0.6667, 0.1667, 0.4608], ["N", 0.8333, 0.5, 0.4608], ["N", 0.0, 0.8333, 0.4608], ["N", 1.0, 0.3333, 0.4608], ["Ga", 0.1667, 0.6667, 0.4202], ["Ga", 0.3333, 1.0, 0.4202], ["Ga", 0.1667, 0.1667, 0.4202], ["Ga", 0.3333, 0.5, 0.4202], ["Ga", 0.5, 0.8333, 0.4202], ["Ga", 0.5, 0.3333, 0.4202], ["Ga", 0.6667, 0.6667, 0.4202], ["Ga", 0.8333, 1.0, 0.4202], ["Ga", 0.6667, 0.1667, 0.4202], ["Ga", 0.8333, 0.5, 0.4202], ["Ga", 0.0, 0.8333, 0.4202], ["Ga", 1.0, 0.3333, 0.4202], ["N", 0.0, 0.5, 0.4069], ["N", 0.1667, 0.8333, 0.4069], ["N", 0.0, 0.0, 0.4069], ["N", 0.1667, 0.3333, 0.4069], ["N", 0.3333, 0.6667, 0.4069], ["N", 0.3333, 0.1667, 0.4069], ["N", 0.5, 0.5, 0.4069], ["N", 0.6667, 0.8333, 0.4069], ["N", 0.5, 0.0, 0.4069], ["N", 0.6667, 0.3333, 0.4069], ["N", 0.8333, 0.6667, 0.4069], ["N", 0.8333, 0.1667, 0.4069], ["Ga", 0.0, 0.5, 0.3664], ["Ga", 0.1667, 0.8333, 0.3664], ["Ga", 0.0, 0.0, 0.3664], ["Ga", 0.1667, 0.3333, 0.3664], ["Ga", 0.3333, 0.6667, 0.3664], ["Ga", 0.3333, 0.1667, 0.3664], ["Ga", 0.5, 0.5, 0.3664], ["Ga", 0.6667, 0.8333, 0.3664], ["Ga", 0.5, 0.0, 0.3664], ["Ga", 0.6667, 0.3333, 0.3664], ["Ga", 0.8333, 0.6667, 0.3664], ["Ga", 0.8333, 0.1667, 0.3664], ["N", 0.1667, 0.6667, 0.3531], ["N", 0.3333, 1.0, 0.3531], ["N", 0.1667, 0.1667, 0.3531], ["N", 0.3333, 0.5, 0.3531], ["N", 0.5, 0.8333, 0.3531], ["N", 0.5, 0.3333, 0.3531], ["N", 0.6667, 0.6667, 0.3531], ["N", 0.8333, 1.0, 0.3531], ["N", 0.6667, 0.1667, 0.3531], ["N", 0.8333, 0.5, 0.3531], ["N", 0.0, 0.8333, 0.3531], ["N", 1.0, 0.3333, 0.3531], ["H", 0.3333, 1.0, 0.3319], ["H", 0.1667, 0.1667, 0.3319], ["H", 0.3333, 0.5, 0.3319], ["H", 0.5, 0.8333, 0.3319], ["H", 0.6667, 0.6667, 0.3319], ["H", 0.6667, 0.1667, 0.3319], ["H", 0.8333, 0.5, 0.3319], ["H", 0.0, 0.8333, 0.3319], ["H", 1.0, 0.3333, 0.3319], ["Ga", 0.9976, 0.4995, 0.997], ["Ga", 0.1656, 0.8317, 0.0007], ["Ga", 0.0016, 0.999, 0.0031], ["Ga", 0.1647, 0.3357, 0.9987], ["Ga", 0.333, 0.6673, 0.9994], ["Ga", 0.3277, 0.1643, 0.0008], ["Ga", 0.4972, 0.5008, 0.0038], ["Ga", 0.6655, 0.8347, 0.0001], ["Ga", 0.4999, 0.0107, 0.9962], ["Ga", 0.6647, 0.3355, 0.0004], ["Ga", 0.8323, 0.6687, 0.0029], ["Ga", 0.8348, 0.1677, 0.0003], ["N", 0.1649, 0.664, 0.0123], ["N", 0.3317, 0.0004, 0.0135], ["N", 0.1658, 0.1707, 0.0134], ["N", 0.3301, 0.5008, 0.014], ["N", 0.4987, 0.8393, 0.0116], ["N", 0.4952, 0.3308, 0.0141], ["N", 0.664, 0.6694, 0.0148], ["N", 0.8337, 0.0001, 0.0141], ["N", 0.6688, 0.1706, 0.0126], ["N", 0.8331, 0.4991, 0.0133], ["N", 0.0001, 0.8327, 0.015], ["N", 0.0002, 0.3363, 0.0127], ["Ga", 0.166, 0.6656, 0.0531], ["Ga", 0.3339, 0.9999, 0.0536], ["Ga", 0.1673, 0.1683, 0.054], ["Ga", 0.332, 0.5001, 0.0541], ["Ga", 0.4996, 0.8349, 0.0527], ["Ga", 0.4994, 0.3323, 0.0543], ["Ga", 0.6666, 0.668, 0.0546], ["Ga", 0.833, 0.0, 0.0542], ["Ga", 0.6665, 0.1666, 0.0532], ["Ga", 0.8339, 0.499, 0.0536], ["Ga", 0.0005, 0.8332, 0.0547], ["Ga", 0.0003, 0.3343, 0.0531], ["N", 0.0, 0.5, 0.0671], ["N", 0.1667, 0.8333, 0.0671], ["N", 0.0, 0.0, 0.0671], ["N", 0.1667, 0.3333, 0.0671], ["N", 0.3333, 0.6667, 0.0671], ["N", 0.3333, 0.1667, 0.0671], ["N", 0.5, 0.5, 0.0671], ["N", 0.6667, 0.8333, 0.0671], ["N", 0.5, 0.0, 0.0671], ["N", 0.6667, 0.3333, 0.0671], ["N", 0.8333, 0.6667, 0.0671], ["N", 0.8333, 0.1667, 0.0671], ["Ga", 0.0, 0.5, 0.1077], ["Ga", 0.1667, 0.8333, 0.1077], ["Ga", 0.0, 0.0, 0.1077], ["Ga", 0.1667, 0.3333, 0.1077], ["Ga", 0.3333, 0.6667, 0.1077], ["Ga", 0.3333, 0.1667, 0.1077], ["Ga", 0.5, 0.5, 0.1077], ["Ga", 0.6667, 0.8333, 0.1077], ["Ga", 0.5, 0.0, 0.1077], ["Ga", 0.6667, 0.3333, 0.1077], ["Ga", 0.8333, 0.6667, 0.1077], ["Ga", 0.8333, 0.1667, 0.1077], ["N", 0.1667, 0.6667, 0.121], ["N", 0.3333, 1.0, 0.121], ["N", 0.1667, 0.1667, 0.121], ["N", 0.3333, 0.5, 0.121], ["N", 0.5, 0.8333, 0.121], ["N", 0.5, 0.3333, 0.121], ["N", 0.6667, 0.6667, 0.121], ["N", 0.8333, 1.0, 0.121], ["N", 0.6667, 0.1667, 0.121], ["N", 0.8333, 0.5, 0.121], ["N", 0.0, 0.8333, 0.121], ["N", 1.0, 0.3333, 0.121], ["Ga", 0.1667, 0.6667, 0.1616], ["Ga", 0.3333, 1.0, 0.1616], ["Ga", 0.1667, 0.1667, 0.1616], ["Ga", 0.3333, 0.5, 0.1616], ["Ga", 0.5, 0.8333, 0.1616], ["Ga", 0.5, 0.3333, 0.1616], ["Ga", 0.6667, 0.6667, 0.1616], ["Ga", 0.8333, 1.0, 0.1616], ["Ga", 0.6667, 0.1667, 0.1616], ["Ga", 0.8333, 0.5, 0.1616], ["Ga", 0.0, 0.8333, 0.1616], ["Ga", 1.0, 0.3333, 0.1616], ["N", 0.0, 0.5, 0.1748], ["N", 0.1667, 0.8333, 0.1748], ["N", 0.0, 0.0, 0.1748], ["N", 0.1667, 0.3333, 0.1748], ["N", 0.3333, 0.6667, 0.1748], ["N", 0.3333, 0.1667, 0.1748], ["N", 0.5, 0.5, 0.1748], ["N", 0.6667, 0.8333, 0.1748], ["N", 0.5, 0.0, 0.1748], ["N", 0.6667, 0.3333, 0.1748], ["N", 0.8333, 0.6667, 0.1748], ["N", 0.8333, 0.1667, 0.1748], ["Ga", 0.0, 0.5, 0.2154], ["Ga", 0.1667, 0.8333, 0.2154], ["Ga", 0.0, 0.0, 0.2154], ["Ga", 0.1667, 0.3333, 0.2154], ["Ga", 0.3333, 0.6667, 0.2154], ["Ga", 0.3333, 0.1667, 0.2154], ["Ga", 0.5, 0.5, 0.2154], ["Ga", 0.6667, 0.8333, 0.2154], ["Ga", 0.5, 0.0, 0.2154], ["Ga", 0.6667, 0.3333, 0.2154], ["Ga", 0.8333, 0.6667, 0.2154], ["Ga", 0.8333, 0.1667, 0.2154], ["N", 0.1667, 0.6667, 0.2287], ["N", 0.3333, 1.0, 0.2287], ["N", 0.1667, 0.1667, 0.2287], ["N", 0.3333, 0.5, 0.2287], ["N", 0.5, 0.8333, 0.2287], ["N", 0.5, 0.3333, 0.2287], ["N", 0.6667, 0.6667, 0.2287], ["N", 0.8333, 1.0, 0.2287], ["N", 0.6667, 0.1667, 0.2287], ["N", 0.8333, 0.5, 0.2287], ["N", 0.0, 0.8333, 0.2287], ["N", 1.0, 0.3333, 0.2287], ["H", 0.3333, 1.0, 0.2498], ["H", 0.1667, 0.1667, 0.2498], ["H", 0.3333, 0.5, 0.2498], ["H", 0.5, 0.8333, 0.2498], ["H", 0.6667, 0.6667, 0.2498], ["H", 0.6667, 0.1667, 0.2498], ["H", 0.8333, 0.5, 0.2498], ["H", 0.0, 0.8333, 0.2498], ["H", 1.0, 0.3333, 0.2498], ["O", 0.8901, 0.0254, 0.917], ["N", 0.0506, 0.1661, 0.7207], ["O", 0.0771, 0.5042, 0.7972], ["O", 0.5897, 0.107, 0.7035], ["Al", 0.7899, 0.5092, 0.8415], ["O", 0.0497, 0.9168, 0.7518], ["Al", 0.8412, 0.0063, 0.6354], ["Al", 0.5058, 0.5091, 0.6831], ["N", 0.5053, 0.0458, 0.9578], ["Al", 0.0054, 0.1876, 0.6852], ["Al", 0.6577, 0.3903, 0.901], ["La", 0.6487, 0.8993, 0.7018], ["Al", 0.5349, 0.9926, 0.8689], ["O", 0.5175, 0.9911, 0.6169], ["N", 0.1101, 0.9211, 0.9123], ["N", 0.1954, 0.3507, 0.623], ["N", 0.6421, 0.3814, 0.8642], ["N", 0.0716, 0.2479, 0.8334], ["O", 0.7881, 0.3412, 0.9035], ["O", 0.1435, 0.6577, 0.6662], ["O", 0.8059, 0.6505, 0.9658], ["O", 0.7809, 0.0053, 0.8199], ["O", 0.1433, 0.8325, 0.9632], ["O", 0.1768, 0.2532, 0.7771], ["Al", 0.6506, 0.5187, 0.9516], ["O", 0.3589, 0.2346, 0.8201], ["O", 0.8457, 0.7425, 0.789], ["Al", 0.0682, 0.5374, 0.8662], ["O", 0.3684, 0.535, 0.6683], ["La", 0.2892, 0.1948, 0.7102], ["Al", 0.1375, 0.7952, 0.6871], ["Al", 0.9848, 0.3497, 0.8191], ["O", 0.647, 0.4881, 0.8183], ["Al", 0.4174, 0.0033, 0.7199], ["O", 0.3079, 0.4084, 0.7294], ["O", 0.6109, 0.823, 0.8971], ["O", 0.4984, 0.5404, 0.6175], ["O", 0.4195, 0.6427, 0.7555], ["O", 0.3929, 0.9152, 0.8931], ["O", 0.2178, 0.614, 0.8443], ["O", 0.9706, 0.9672, 0.6204], ["La", 0.2888, 0.6091, 0.7104], ["Al", 0.1543, 0.9835, 0.9483], ["Al", 0.2091, 0.6742, 0.8101], ["La", 0.9835, 0.3237, 0.9283], ["O", 0.1263, 0.1477, 0.6673], ["Al", 0.7684, 0.9696, 0.8885], ["O", 0.6708, 0.6336, 0.6652], ["O", 0.844, 0.4571, 0.7549], ["O", 0.1416, 0.8064, 0.6187], ["O", 0.4787, 0.2785, 0.9149], ["Al", 0.042, 0.0292, 0.897], ["La", 0.3559, 0.0069, 0.8138], ["Al", 0.3572, 0.3314, 0.9], ["O", 0.0067, 0.8071, 0.6644], ["O", 0.5574, 0.1261, 0.8465], ["O", 0.1077, 0.4198, 0.8841], ["N", 0.8959, 0.406, 0.8456], ["Al", 0.1693, 0.6683, 0.631], ["Al", 0.9891, 0.5063, 0.6852], ["N", 0.4909, 0.8729, 0.6688], ["N", 0.0177, 0.3583, 0.6743], ["O", 0.3505, 0.6544, 0.961], ["O", 0.625, 0.9454, 0.7771], ["Al", 0.0266, 0.3421, 0.6368], ["Al", 0.452, 0.8061, 0.7652], ["Al", 0.2098, 0.8642, 0.8879], ["Al", 0.0494, 0.8293, 0.8327], ["Al", 0.9712, 0.9161, 0.7839], ["O", 0.8813, 0.2557, 0.788], ["O", 0.0074, 0.9924, 0.964], ["O", 0.2009, 0.9184, 0.8546], ["Al", 0.969, 0.4222, 0.7674], ["O", 0.4175, 0.8568, 0.733], ["N", 0.6738, 0.8443, 0.6219], ["N", 0.0596, 0.9972, 0.8164], ["O", 0.4974, 0.5081, 0.9649], ["O", 0.8284, 0.8484, 0.7183], ["Al", 0.3476, 0.5007, 0.9491], ["O", 0.0701, 0.6598, 0.7128], ["O", 0.3824, 0.4913, 0.9143], ["O", 0.0331, 0.4954, 0.6189], ["N", 0.1727, 0.2093, 0.895], ["O", 0.9874, 0.4925, 0.9586], ["N", 0.8218, 0.4981, 0.6834], ["Al", 0.1436, 0.3106, 0.7462], ["Al", 0.4804, 0.1905, 0.9473], ["Al", 0.1596, 0.3109, 0.8671], ["O", 0.5816, 0.6977, 0.8164], ["O", 0.9104, 0.9784, 0.8687], ["O", 0.6901, 0.8635, 0.962], ["Al", 0.1039, 0.9401, 0.6373], ["O", 0.3081, 0.1401, 0.9612], ["O", 0.9109, 0.6827, 0.8476], ["Al", 0.6663, 0.627, 0.7961], ["O", 0.8959, 0.0119, 0.7685], ["La", 0.4768, 0.0755, 0.6595], ["N", 0.3864, 0.8075, 0.7995], ["O", 0.6215, 0.5626, 0.7621], ["Al", 0.6597, 0.674, 0.6309], ["O", 0.8027, 0.6481, 0.6217], ["O", 0.8468, 0.0435, 0.6703], ["O", 0.6226, 0.349, 0.9627], ["O", 0.533, 0.427, 0.7133], ["O", 0.5263, 0.6483, 0.7084], ["O", 0.8855, 0.1768, 0.6197], ["N", 0.2716, 0.1013, 0.6246], ["Al", 0.5747, 0.854, 0.8129], ["La", 0.9645, 0.6619, 0.9302], ["Al", 0.5032, 0.8389, 0.6336], ["N", 0.3362, 0.6803, 0.6195], ["Al", 0.8564, 0.9964, 0.9524], ["O", 0.1856, 0.363, 0.9606], ["Al", 0.7975, 0.0697, 0.7856], ["O", 0.1364, 0.7856, 0.8075], ["O", 0.4147, 0.3261, 0.6655], ["O", 0.7119, 0.547, 0.918], ["Al", 0.9437, 0.049, 0.8349], ["Al", 0.5009, 0.3632, 0.8402], ["O", 0.08, 0.426, 0.7421], ["N", 0.2852, 0.9696, 0.6918], ["La", 0.8713, 0.678, 0.7395], ["O", 0.8667, 0.1543, 0.963], ["Al", 0.8362, 0.637, 0.6619], ["Al", 0.2626, 0.2422, 0.6443], ["La", 0.4908, 0.8591, 0.9352], ["Al", 0.3414, 0.525, 0.6335], ["La", 0.6629, 0.3271, 0.7235], ["Al", 0.9584, 0.9944, 0.7351], ["O", 0.7164, 0.0946, 0.8806], ["O", 0.1055, 0.6728, 0.8913], ["O", 0.3843, 0.4006, 0.8632], ["O", 0.5273, 0.8643, 0.8476], ["Al", 0.1878, 0.1999, 0.8096], ["La", 0.4429, 0.6481, 0.8655], ["Al", 0.4882, 0.5414, 0.7394], ["Al", 0.7322, 0.266, 0.8657], ["O", 0.4287, 0.1401, 0.7402]]}, "definitions": "The barrier for holes is the channel's valence edge less the insulator's, and that for electrons is the insulator's conduction edge less the channel's. By our own rule, the glass's valence edge passes over one filled level for every 20 anions, which in oxides usually puts it 0.2 to 0.7 eV under the highest, and with nitrogen can put it further. Its conduction edge passes over up to as many empty levels that are spread over fewer than ten atoms.", "run_times": ["r²SCAN and HSE06 on the channel's crystal (4 atoms): 11 s on 16 vCPUs (Intel Xeon).", "melt, quench and vibrations of the glass with PET-MAD, 6 runs (118 atoms): 2,097 to 2,229 s each on 4 vCPUs (AMD EPYC).", "r²SCAN relaxation of the glass in the DFT code, 6 runs (118 atoms): 132 to 334 s each on 16 vCPUs (Intel Xeon).", "levels of the glass in the DFT code, once with HSE06 and twice with dielectric-dependent PBE0, 6 runs (118 atoms): 230 to 458 s each on 16 vCPUs (AMD EPYC, Intel Xeon).", "melt and quench of the insulator on the channel with PET-MAD, 10 runs (306 atoms): 1,052 to 4,009 s each on 16 vCPUs (AMD EPYC, Intel Xeon).", "r²SCAN relaxation of the stack in the DFT code, 10 runs (396 atoms): 361 to 1,203 s each on 16 vCPUs (AMD EPYC, Intel Xeon)."]}